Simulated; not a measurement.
{"formula": "LiBa5Nb4O15", "space_group": "R-3m", "property": "band gap", "method": {"name": "HSE06, without phonons or spin–orbit coupling", "program": "dft", "known_error": "In our tests HSE06 and r²SCAN disagreed on which magnets are half-metals, as on Co₂MnSi and Co₂FeSi, and we have no test of one spin's gap against measurement."}, "notes": ["HSE06 exaggerates a metal's splitting of the spins, and can make a half-metal of one that really has no such gap, or no moments.", "The calculation keeps the crystal's symmetry, so it could miss a gap that needs orbitals or charges to order, or atoms to pair.", "Spin–orbit coupling, which is left out, can open a gap in a partly filled 4d or 5d shell.", "An atomic sphere holds only a third to three quarters of a 4d or 5d ion's spin.", "The remaining notes are on the crystal's structure and ground state.", "Without a U, r²SCAN can turn an insulating oxide or halide with moments into a metal.", "r²SCAN can give a metal moments that are too large, or that the real one lacks, and can choose the wrong order."], "caution": "The crystal's structure or ground state is in some doubt; see the notes after the results.", "values": {"band_gap_eV": 0.0, "gap_of_one_spin_eV": 4.04, "sizes_of_the_largest_moments_within_atomic_spheres_μB": {"Nb": 0.21}}, "structure": {"cell": {"a": 5.805, "c": 35.759}, "sites": [["Li", "3a", 0, 0, 0], ["Ba", "3b", 0, 0, 0.5], ["Ba", "6c", 0, 0, 0.0967], ["Ba", "6c", 0, 0, 0.3022], ["Nb", "6c", 0, 0, 0.1997], ["Nb", "6c", 0, 0, 0.3978], ["O", "9d", 0.5, 0, 0.5], ["O", "18h", 0.1595, 0.8405, 0.6298], ["O", "18h", 0.165, 0.835, 0.2311]], "relaxed_in": "r²SCAN", "starting_structure": "a measured one from the Crystallography Open Database"}, "ground_state": {"method": "r²SCAN", "program": "dft", "energy_above_hull_meV_per_atom": 2, "band_gap_eV": 0.0, "magnetic_order": "ferromagnetic", "kind_of_order_is_decided_in_this_method": false}, "notes_on_the_results": {"notes": ["It is a half-metal in HSE06: the minority spin has a gap of 4.04 eV, with the Fermi level about 3.9 eV above the gap's lower edge.", "In r²SCAN it isn't a half-metal.", "The remaining notes are on the crystal's structure and ground state.", "The magnetic order is undecided, since the lowest states are too close to rank with confidence.", "The Nb ions lie on a symmetry axis and, by a rough count from the net moment, may have their d level partly filled, and no run started from a Jahn–Teller distortion that alternates from ion to ion. So r²SCAN could have missed a gap that needs such a distortion, or an order of the orbitals or charges.", "The ground state's Fermi level lies about 0.4 eV above a gap of about 2.7 eV, with 1 electron between them for every 25 atoms. A functional without exact exchange, or a high symmetry, can spread out a carrier that the real crystal traps."]}, "run_times": {"this_property": ["HSE06 single point with band energies (25 atoms, 49 k-points, bands at 5 k-points, spin-polarised): 7.9 min on 16 vCPUs (AMD EPYC).", "HSE06 single point with band energies (25 atoms, 49 k-points, bands at 5 k-points, spin-polarised): 6.1 min on 32 vCPUs (AMD EPYC).", "PBEsol+U single point (25 atoms, 16 k-points, spin-polarised): 15 s on 4 vCPUs (AMD EPYC).", "PBEsol+U search for the lowest filling of the orbitals (25 atoms, 16 k-points, spin-polarised, light settings): 2.7 min on 4 vCPUs (AMD EPYC).", "PBEsol+U single point (25 atoms, 16 k-points, spin-polarised): 13 s on 4 vCPUs (AMD EPYC).", "Together these used 5.6 vCPU-hours."]}}